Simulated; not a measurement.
{"formula": "UAs2", "space_group": "Pnma", "property": "Bader charges", "method": {"name": "r²SCAN, with Bader's analysis of the density", "program": "our DFT code", "known_error": "In our tests on over 100 crystals, our DFT code's and VASP's mean charges of an element differed by 0.01 e in the median, and by about 0.3 e at most, in perchlorates, where our DFT code's match a calculation with all the electrons."}, "notes": ["Sites are numbered by element in the order of the structure's list, and are given only where an element's atoms differ by 0.05 e or more.", "A Bader charge is not an oxidation state: in a salt it's usually smaller, and in an alloy it also counts how the atoms share the space.", "Our own script averages the atoms' charges, and gives any maximum of the density on a bond between two like atoms of a non-metal or metalloid to those atoms.", "Electrons between the atoms, as in an electride, count as an atom's unless the density has a maximum there.", "The values leave out spin–orbit coupling.", "The remaining notes are on the crystal's structure and ground state.", "A real form can lie above another if it is made at high pressure or temperature. DFT can also misrank two forms, as r²SCAN puts rutile above anatase, and hcp Co above bcc.", "A partly filled 5f shell has several states in r²SCAN, and a calculation can end in one that is up to 0.1 eV per atom above the lowest, with another gap and another ranking of the magnetic orders. In our tests, r²SCAN's volumes for metals with moments on uranium ran from 4% too small to 7% too large.", "DFT can miss strong correlation in the 5f bands of uranium, so the real states at the Fermi level may be quite different.", "r²SCAN can give a metal moments that are too large, or that the real one lacks, and can choose the wrong order."], "caution": "The crystal's structure or ground state is in some doubt; see the notes after the results.", "structure": {"cell": {"a": 7.136, "b": 3.899, "c": 9.559}, "sites": [["U", "4c", 0.1956, 0.25, 0.1443], ["As", "4c", 0.1085, 0.25, 0.8314], ["As", "4c", 0.1028, 0.25, 0.4522]], "relaxed_in": "r²SCAN", "starting_structure": "a calculated one from the Materials Project"}, "values": {"mean_charges_e": {"U": 1.66, "As": -0.83}, "charges_of_unlike_sites_e": {"As1": -1.12, "As2": -0.54}, "mean_basin_volumes_Å3": {"U": 20.4, "As": 23.0}}, "ground_state": {"method": "r²SCAN", "program": "our DFT code", "energy_above_hull_meV_per_atom": 40, "magnetic_order": "ferromagnetic"}, "notes_on_the_results": {"notes": ["The remaining notes are on the crystal's structure and ground state.", "The crystal lies 40 meV per atom above another structure of this formula, a measured one (COD 1541347) in space group P4/nmm.", "The ground state's moments on uranium are the spins alone, without the orbital moments that spin–orbit coupling brings. The real moments on uranium, and their order, may be quite different, and in many such metals they vanish."]}, "run_times": {"this_property": ["Our DFT code, r²SCAN single point with Bader charges (12 atoms, 448 k-points, spin-polarised): 2.3 min on 16 vCPUs (Intel Xeon)."]}}